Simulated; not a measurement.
{"formula": "LaPdSbO6", "space_group": "P312", "property": "dielectric response", "method": {"name": "r²SCAN perturbation theory, at 0 K", "program": "dft", "known_error": "In our tests against measurements, in r²SCAN, electronic permittivities under 5, in transition metals' compounds, were typically 10% off (4 crystals), and static ones under 20 were 4% off (85, mostly measured at room temperature)."}, "notes": ["The indices and the reflectance, at normal incidence, hold well below the gap and above the vibrations, and the polarisability is by Clausius and Mossotti's relation. A single permittivity is a mean over directions, and the single index and the reflectance follow from the mean electronic permittivity. The principal indices are listed lowest first, and the birefringence is their spread.", "Tensors have x along a and y in the plane of a and b, and a Born tensor is that of the atom at its site's listed position, with a row for each direction of the field.", "The listed frequencies are harmonic, at Γ and transverse, with each degenerate set given once. Stability away from Γ wasn't calculated.", "The static permittivity is for a cell that keeps its shape, so it leaves out any part from a piezoelectric strain.", "The values leave out spin–orbit coupling.", "The remaining notes are on the crystal's structure and ground state.", "In our tests on compounds of Rh, Ir, Pd, Pt or Au with oxygen or a halogen, the gap in r²SCAN was typically 30 to 50% narrower than HSE06's, which may itself be too wide."], "caution": "Some of these results are doubtful; see the notes after them.", "structure": {"cell": {"a": 5.232, "c": 5.237}, "sites": [["La", "1a", 0, 0, 0], ["Pd", "1d", "1/3", "2/3", 0.5], ["Sb", "1f", "2/3", "1/3", 0.5], ["O", "6l", 0.3673, 0.0014, 0.7107]], "relaxed_in": "r²SCAN", "starting_structure": "a calculated one, made by putting other elements into a structure from the Materials Project or the Crystallography Open Database and relaxing it with the learned potential PET-OMat"}, "values": {"static_permittivity": 14.5, "electronic_permittivity": 4.96, "ionic_permittivity": 9.52, "refractive_index": 2.23, "principal_refractive_indices": [2.044, 2.313, 2.313], "birefringence": 0.269, "reflectance_below_the_gap": 0.145, "electronic_polarisability_Å3_per_formula_unit": 16.9, "static_permittivity_tensor": [[15.3, 0, 0], [0, 15.3, 0], [0, 0, 12.9]], "electronic_permittivity_tensor": [[5.35, 0, 0], [0, 5.35, 0], [0, 0, 4.18]], "born_charges_e": [{"site": "La", "mean": 4.83, "tensor": [[4.35, 0, 0], [0, 4.35, 0], [0, 0, 5.81]]}, {"site": "Pd", "mean": 2.69, "tensor": [[3.11, 0, 0], [0, 3.11, 0], [0, 0, 1.83]]}, {"site": "Sb", "mean": 4.51, "tensor": [[5.51, 0, 0], [0, 5.51, 0], [0, 0, 2.53]]}, {"site": "O", "mean": -2.01, "tensor": [[-1.87, 0.47, 0.87], [0.2, -2.45, -0.35], [0.93, -0.24, -1.7]]}], "infrared_active_frequencies_cm-1": [121, 129, 190, 226, 250, 293, 322, 493, 527, 542, 556, 572, 628], "permittivity_that_each_adds": [3.64, 1.98, 0.02, 0.2, 0.36, 0.75, 0.01, 1.27, 0.68, 0.0, 0.02, 0.54, 0.05], "other_optical_frequencies_cm-1": [329, 583, 675], "highest_polar_longitudinal_frequency_cm-1": 682}, "ground_state": {"method": "r²SCAN", "program": "dft", "energy_above_hull_meV_per_atom": 0, "magnetic_order": "none"}, "notes_on_the_results": {"notes": ["The k-mesh may be coarse for the vibrations. It wasn't refined further, since a small error in their forces would change the static permittivity by under 4%.", "Of the 9.52 that the ions add to the mean permittivity, 3.64 comes from the vibration at 121 cm⁻¹ (kinetic energy 69% La and 11% O), 1.98 from that at 129 cm⁻¹ (50% La, 32% O and 17% Pd) and 1.27 from that at 493 cm⁻¹ (83% O and 16% Pd). The polar vibrations' mean frequency, weighted by what each adds and taken over inverse squares, is 155 cm⁻¹.", "The lowest optical vibration's kinetic energy is 69% La and 11% O, and the highest one's 100% O."]}, "run_times": {"this_property": ["r²SCAN DFPT Γ-point phonons, permittivity and Born charges with their ground state (9 atoms, 5×5×5 k-mesh, further k-points of its own for the field's response): 99 s on 4 vCPUs (Intel Xeon Platinum 8259CL)."]}}